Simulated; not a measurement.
{"formula": "In2Sn", "space_group": "Fm-3m", "property": "plasma frequency and Fermi velocity", "method": {"name": "r²SCAN", "program": "The DFT code and BoltzTraP2 26.3.1", "known_error": "In our tests on 28 metals, its plasma frequencies missed the measured ones by 13% in the median and were mostly too high, most of all in the magnets Fe and FeSn, at 1.7 and 2.6 times the measured."}, "notes": ["BoltzTraP2 interpolated the bands from 1240 irreducible k-points. The sums over the Fermi surface are at 300 K, without spin–orbit coupling. The plasma frequency is Drude's, unscreened. All electrons are taken to have one mean free path λ, which isn't calculated. Correlations that make electrons heavier are left out.", "The remaining notes are on the crystal's structure and ground state.", "r²SCAN puts grey tin, the reference for Sn, about 0.1 eV per atom too far below white tin, the metal (against the real difference in Mehl et al., arXiv:2010.07168). So a metal's formation energy can be about 0.1 eV too high for each Sn atom, as our fit to measured intermetallics also finds, with a wide scatter. That changes its energy above the hull only where elemental Sn is a competing phase."], "values": {"plasma_frequency_eV": 4.61, "rms_fermi_velocity_1e5_m_per_s": 10.4, "resistivity_times_mean_free_path_1e-16_ohm_m2": 26.9}, "structure": {"cell": {"a": 7.176}, "sites": [["In", "8c", 0.25, 0.25, 0.25], ["Sn", "4a", 0, 0, 0]], "relaxed_in": "r²SCAN", "starting_structure": "a calculated one from the Open Quantum Materials Database"}, "ground_state": {"method": "r²SCAN", "program": "dft", "energy_above_hull_meV_per_atom": 68, "magnetic_order": "none"}, "notes_on_the_results": {"notes": ["On their own k-mesh, these sums have 0.23 states per eV and atom at the Fermi level."]}, "run_times": {"this_property": ["r²SCAN single point with band energies, 8 runs (3 atoms, 8×8×8 k-mesh): from 9 s (bands at 195 k-points) to 19 s (bands at 320 k-points) on 4 vCPUs (Intel Xeon), summing to 97 s.", "r²SCAN single point with band energies (3 atoms, 8×8×8 k-mesh, bands at 1,240 k-points): 10 s on 16 vCPUs (Intel Xeon).", "BoltzTraP2, band interpolation and Boltzmann transport, 5 runs (3 atoms, 6 bands): from 11 s (35 irreducible k-points) to 38 s (1,240 irreducible k-points) on 4 vCPUs (AMD EPYC), summing to 94 s.", "Together these used 15 vCPU-minutes."]}}